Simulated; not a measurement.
{"formula": "CdGa2S4", "space_group": "I-4", "property": "effective masses", "method": {"name": "r²SCAN without spin–orbit coupling or phonons, as the bare bands' conductivity masses, averaged over each edge's carriers at 300 K", "program": "The DFT code and BoltzTraP2 26.3.1", "known_error": "In our tests against HSE06 with spin–orbit coupling, r²SCAN's mean masses were 8% off for the electrons of 12 semiconductors and 13% off for the holes of nine, which were mostly too light."}, "notes": ["A carrier's mass is the harmonic mean over directions.", "The distance to the next band is the least at one k-point, among the states within 0.1 eV of the edge.", "The remaining notes are on the crystal's structure and ground state.", "The gap in r²SCAN is typically 20 to 30% too narrow, by our tests."], "caution": "The crystal's structure or ground state is in some doubt; see the notes after the results.", "values": {"electron_mass_mₑ": 0.25, "electron_masses_by_direction_mₑ": {"in the ab plane": 0.23, "along c": 0.29}, "electron_density_of_states_mass_mₑ": 0.24, "effective_density_of_conduction_states_at_300_K_per_cm3": 3e+18, "conduction_bottom_at": "Γ", "distance_to_the_next_conduction_band_eV": 1.16, "hole_mass_mₑ": 1.3, "hole_masses_by_direction_mₑ": {"in the ab plane": 1.4, "along c": 1.2}, "hole_density_of_states_mass_mₑ": 5.0, "effective_density_of_valence_states_at_300_K_per_cm3": 2.8e+20, "valence_top_at": "Γ", "distance_to_the_next_valence_band_eV": 0.0}, "measured": ["Measured: electron mass 0.21 m_e (single crystal, along c, 10 K, analysis of measured exciton spectra).", "Measured: electron mass 0.19 m_e (single crystal, in the basal plane, 10 K, analysis of measured exciton spectra).", "Measured: hole mass 0.59 m_e (single crystal, 10 K, analysis of measured exciton spectra)."], "structure": {"cell": {"a": 5.6, "c": 10.198}, "sites": [["Cd", "2a", 0, 0, 0], ["Ga", "2b", 0, 0, 0.5], ["Ga", "2c", 0, 0.5, 0.25], ["S", "8g", 0.2332, 0.2271, 0.6354]], "relaxed_in": "r²SCAN", "starting_structure": "a measured one from the Crystallography Open Database"}, "ground_state": {"method": "r²SCAN", "program": "dft", "energy_above_hull_meV_per_atom": 0, "magnetic_order": "none"}, "notes_on_the_results": {"notes": ["The remaining notes are on the crystal's structure and ground state.", "Learned potentials relaxed some other structures of this formula and put them higher, and DFT didn't calculate them, so one may still be lower."]}, "run_times": {"this_property": ["r²SCAN single point with band energies, 2 runs (7 atoms, 4×4×4 k-mesh): 11 s (bands at 67 k-points) and 16 s (bands at 109 k-points) on 4 vCPUs (AMD EPYC).", "r²SCAN single point with band energies, 4 runs (7 atoms, 4×4×4 k-mesh): from 5 s (bands at 267 k-points) to 12 s (bands at 320 k-points) on 16 vCPUs (AMD EPYC), summing to 34 s.", "BoltzTraP2, band interpolation and Boltzmann transport (7 atoms, 4 bands, 701 irreducible k-points): 33 s on 4 vCPUs (AMD EPYC).", "Together these used 13 vCPU-minutes."]}}